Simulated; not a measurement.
{"material": "amorphous SiO₂/largely crystalline HfO₂ with an oxide layer of 75% Tc and 25% Na", "family": "dipole layers between amorphous silica and largely crystalline hafnia", "design": {"dopant": "Na", "codopant": "Tc", "share": 75}, "added_cations_1e14_per_cm2": {"Na": 1.81, "Tc": 5.44}, "method": "Learned potentials made this structure. NEP89 quenched the two films, and PET-MAD relaxed them, and then, with every mass set to 25 u, melted the middle of the stack at 5000 K, held it at 3200 K for 4.5 ps, cooled it to 1400 K in 9 ps and then to 100 K, and relaxed it. r²SCAN at 500 eV (PAW, Γ point, dipole correction) then relaxed it for up to 12 steps, towards 0.12 eV/Å. Atoms tagged 0 stayed where the potentials put them, and those tagged 2 moved as one body. The undoped stacks' and crystalline oxides' values were calculated beforehand in the DFT code, with the same PAW files. A threshold shift is the vacuum step of a blank, which is the same stack with a layer of HfO₂, less this stack's. In trials with Tc alone, no chain of bonds joined the silica to the hafnia in 8 of 11 cells. The shift of such a cell is that of two separate faces with the oxide between them, and not of a bonded gate stack.", "check_against_measurements": "This method missed its check: for six elements, differences between mean shifts were 0.32 V off, where 0.25 was allowed and predicting no change gives 0.44. That supports a large change's direction, and not its size. The other quantities are unchecked. No measured shift was compared for Na. No measured shift was compared for Tc.", "limits": "There is no silicon channel, gate metal or fixed charge, and the layer was put at the interface by hand. The potentials have no explicit long-range electrostatics. PET-MAD's energies favour large dipoles more than r²SCAN's do, so it probably exaggerates differences between layers. The slab's free faces can set its gap. The melt's height is fixed by an assumed volume for each oxide, which the added thickness mostly repeats.", "note": "This is one small glass. Its step scatters from glass to glass by 0.6 to 1.2 V, depending on the layer, so only the mean of many is a prediction. A state's shares are as the DFT code divides it among the atoms, and another division would give other shares.", "zero_of_the_shifts": "The blank only adds HfO₂ to HfO₂, which should shift nothing, yet its vacuum step lies 0.26 ± 0.05 V from that of the stack with no layer, for an unknown cause. So the zero of these shifts is unsure by about that much, and those from the blank were mostly more negative than the measured ones.", "r2SCAN": {"vacuum_step_hafnia_less_silica_eV": -1.13, "slab_gap_eV": 1.156, "highest_filled_state_shares": {"O": 0.98, "Si": 0.0, "Hf": 0.0, "Tc": 0.02, "Na": 0.0}, "lowest_empty_state_shares": {"O": 0.47, "Si": 0.0, "Hf": 0.02, "Tc": 0.5, "Na": 0.0}, "threshold_shift_V": -0.041, "largest_force_left_eV_per_angstrom": 0.822, "dopants": {"Na": {"effective_coordination_number": 4.28, "oxygen_bond_angstrom": 2.376, "share_of_its_oxygens_on_Si": 0.11, "share_of_its_oxygens_on_Hf": 0.33}, "Tc": {"effective_coordination_number": 3.95, "oxygen_bond_angstrom": 1.72, "share_of_its_oxygens_on_Si": 0.0, "share_of_its_oxygens_on_Hf": 0.33}}, "Si_O_Si_bridges": 48, "oxygens_on_one_Si": 0, "O_O_bonds": 0}, "structure_from_the_learned_potentials": {"cell_angstrom": [10.5, 10.5, 31.0], "elements": "O O O O O Si Si O O O O O O O Si O O Si O O O Si Si Si Si O O Si O O O Si O Si O O O O O O O Si O O O Si O Si O O Si Si O O Si O Si O O Si Si O O O Si O Si O O Si O Si Hf Hf Hf Hf Hf O O O O Hf O O Hf O Hf Hf Hf O O O O Hf O Hf O O O O O O O O O O O O O O O Hf Hf O Hf O Hf O O O Hf O Hf O O O O Hf O Hf O Hf Hf Hf O O O O O O O O O Hf Tc O O Tc O Tc O O O O O O Tc O O O O O O Tc O O Tc Na Na O O O O O", "tags": "111011110011111000011110100010110000011011011000010000010010110001100001212121212122212122111222111222212211211212212212111122111111212212212211111111111111111111111111111111", "positions_angstrom": [[2.828, 8.617, 12.488], [2.343, 7.505, 10.17], [2.173, 4.614, 9.884], [6.349, 4.383, 5.609], [7.076, 8.946, 9.207], [3.09, 7.257, 11.586], [1.852, 4.516, 11.473], [4.691, 7.198, 11.334], [3.03, 7.819, 5.961], [0.044, 4.913, 8.339], [10.366, 0.294, 9.796], [8.024, 3.55, 11.924], [8.604, 9.886, 11.501], [6.086, 5.089, 11.363], [2.406, 10.073, 11.851], [4.617, 9.996, 6.13], [5.6, 1.878, 5.615], [1.66, 4.864, 8.396], [2.139, 3.711, 7.363], [2.386, 5.908, 12.17], [7.37, 7.502, 11.328], [6.522, 3.537, 11.311], [2.455, 8.81, 9.228], [7.954, 4.515, 5.873], [6.098, 6.583, 10.801], [3.749, 8.804, 8.31], [10.024, 2.492, 7.295], [2.183, 3.877, 5.742], [6.507, 2.941, 9.789], [4.959, 3.397, 7.689], [5.382, 5.24, 17.756], [9.504, 3.231, 11.34], [3.728, 3.622, 5.313], [8.817, 10.15, 6.009], [9.662, 0.844, 5.278], [1.021, 2.878, 5.147], [1.15, 9.013, 8.308], [5.376, 2.678, 12.098], [6.256, 6.521, 9.178], [2.187, 6.271, 7.801], [0.252, 4.234, 11.692], [3.9, 2.204, 11.578], [5.723, 0.973, 8.088], [9.511, 8.35, 9.7], [2.566, 10.056, 10.248], [6.803, 7.678, 8.16], [1.872, 5.429, 5.334], [10.202, 9.527, 8.792], [5.679, 7.827, 6.991], [3.355, 0.816, 12.281], [5.149, 3.364, 6.061], [10.038, 2.383, 5.667], [9.385, 9.998, 7.511], [8.171, 4.303, 7.489], [5.798, 0.552, 6.506], [4.07, 2.078, 9.942], [9.48, 3.697, 8.237], [8.848, 3.365, 5.127], [9.848, 1.76, 11.914], [4.233, 8.568, 6.796], [8.105, 8.685, 10.479], [9.302, 3.154, 9.733], [7.244, 10.468, 6.126], [8.555, 5.945, 5.357], [9.135, 7.288, 6.076], [2.764, 3.289, 11.987], [5.296, 2.336, 8.881], [8.223, 7.359, 7.435], [0.26, 7.228, 6.254], [1.817, 6.752, 6.289], [8.934, 8.699, 5.274], [9.998, 0.27, 11.37], [0.944, 1.341, 25.437], [5.239, 4.821, 21.726], [3.539, 3.092, 24.352], [0.029, 8.34, 21.747], [8.787, 6.592, 24.329], [5.338, 1.972, 14.695], [2.422, 4.84, 24.056], [6.368, 6.585, 22.064], [7.667, 4.842, 24.044], [2.534, 3.097, 20.506], [4.91, 3.096, 25.825], [7.352, 10.086, 25.862], [6.204, 1.34, 25.448], [5.018, 10.343, 16.624], [3.54, 6.593, 24.349], [7.931, 3.233, 20.386], [8.785, 10.091, 24.328], [2.096, 3.089, 25.873], [9.17, 4.831, 20.287], [1.558, 8.348, 20.281], [5.988, 10.436, 19.079], [6.204, 4.841, 25.445], [10.154, 3.091, 25.804], [0.948, 4.839, 25.439], [3.013, 10.113, 18.362], [0.642, 5.155, 17.079], [1.074, 3.026, 21.933], [4.949, 1.348, 23.866], [4.949, 8.342, 23.865], [7.353, 6.592, 25.86], [2.095, 6.592, 25.865], [3.799, 10.063, 22.225], [7.668, 8.341, 24.041], [10.196, 1.345, 23.847], [3.819, 3.096, 22.243], [9.061, 3.075, 22.177], [10.197, 8.345, 23.849], [6.325, 2.868, 21.584], [2.461, 3.388, 18.329], [6.206, 8.339, 25.444], [7.866, 6.558, 20.567], [7.352, 3.093, 25.862], [0.948, 8.342, 25.436], [3.848, 6.726, 22.091], [3.537, 10.095, 24.348], [4.908, 10.095, 25.82], [6.371, 10.226, 21.646], [2.094, 10.092, 25.869], [2.51, 10.162, 20.548], [9.096, 6.588, 22.215], [5.089, 1.3, 21.813], [5.002, 2.571, 17.371], [10.155, 6.593, 25.803], [4.908, 6.593, 25.825], [3.8, 1.391, 20.308], [5.325, 8.35, 21.739], [9.951, 8.112, 16.3], [2.527, 6.52, 20.512], [1.369, 4.865, 20.223], [0.008, 4.822, 21.77], [8.785, 3.092, 24.329], [10.334, 1.312, 21.664], [2.421, 1.344, 24.054], [10.196, 4.84, 23.851], [8.756, 1.322, 20.209], [2.423, 8.345, 24.055], [4.947, 4.846, 23.866], [1.057, 10.146, 22.0], [10.152, 10.097, 25.802], [7.668, 1.341, 24.05], [9.045, 10.042, 22.088], [7.92, 9.861, 20.203], [4.7, 9.487, 18.352], [6.645, 4.914, 20.261], [2.886, 1.59, 15.892], [9.636, 2.223, 15.93], [7.947, 6.224, 18.381], [2.247, 4.944, 17.486], [0.788, 10.176, 12.231], [7.416, 4.831, 16.031], [6.7, 8.183, 20.192], [10.06, 3.356, 14.74], [4.127, 8.711, 20.095], [3.845, 4.8, 20.344], [8.424, 8.86, 16.495], [1.252, 1.301, 20.084], [1.112, 6.572, 22.018], [7.197, 7.72, 16.338], [7.97, 1.929, 15.889], [9.222, 8.261, 20.212], [8.254, 9.859, 15.135], [7.027, 4.92, 17.654], [7.486, 3.344, 18.35], [0.049, 0.743, 15.717], [4.578, 1.525, 16.12], [0.149, 9.436, 14.443], [1.399, 1.256, 17.702], [2.722, 6.39, 18.375], [3.077, 4.869, 16.033], [10.087, 2.773, 17.495], [8.328, 9.726, 18.056], [4.988, 7.986, 17.708]]}, "structure_after_r2SCAN": {"cell_angstrom": [10.5, 10.5, 31.0], "elements": "O O O O O Si Si O O O O O O O Si O O Si O O O Si Si Si Si O O Si O O O Si O Si O O O O O O O Si O O O Si O Si O O Si Si O O Si O Si O O Si Si O O O Si O Si O O Si O Si Hf Hf Hf Hf Hf O O O O Hf O O Hf O Hf Hf Hf O O O O Hf O Hf O O O O O O O O O O O O O O O Hf Hf O Hf O Hf O O O Hf O Hf O O O O Hf O Hf O Hf Hf Hf O O O O O O O O O Hf Tc O O Tc O Tc O O O O O O Tc O O O O O O Tc O O Tc Na Na O O O O O", "tags": "111011110011111000011110100010110000011011011000010000010010110001100001212121212122212122111222111222212211211212212212111122111111212212212211111111111111111111111111111111", "positions_angstrom": [[2.849, 8.56, 12.467], [2.344, 7.484, 10.14], [2.172, 4.619, 9.883], [6.349, 4.383, 5.609], [7.067, 8.937, 9.207], [3.116, 7.222, 11.531], [1.868, 4.492, 11.471], [4.706, 7.146, 11.284], [3.03, 7.819, 5.961], [0.044, 4.913, 8.339], [10.348, 0.284, 9.796], [8.049, 3.512, 11.937], [8.59, 9.87, 11.483], [6.113, 5.048, 11.347], [2.406, 10.056, 11.883], [4.617, 9.996, 6.13], [5.6, 1.878, 5.615], [1.66, 4.864, 8.396], [2.139, 3.711, 7.363], [2.37, 5.91, 12.168], [7.39, 7.458, 11.297], [6.544, 3.492, 11.329], [2.455, 8.816, 9.23], [7.954, 4.515, 5.873], [6.125, 6.537, 10.775], [3.749, 8.804, 8.31], [10.024, 2.492, 7.295], [2.183, 3.877, 5.742], [6.519, 2.915, 9.799], [4.959, 3.397, 7.689], [7.252, 3.842, 17.235], [9.524, 3.198, 11.336], [3.728, 3.622, 5.313], [8.817, 10.15, 6.009], [9.662, 0.844, 5.278], [1.021, 2.878, 5.147], [1.15, 9.013, 8.308], [5.409, 2.626, 12.136], [6.27, 6.493, 9.152], [2.187, 6.271, 7.801], [0.271, 4.203, 11.714], [3.928, 2.175, 11.592], [5.723, 0.973, 8.088], [9.509, 8.334, 9.683], [2.597, 10.028, 10.276], [6.803, 7.678, 8.16], [1.872, 5.429, 5.334], [10.202, 9.527, 8.792], [5.679, 7.827, 6.991], [3.373, 0.795, 12.286], [5.149, 3.364, 6.061], [10.038, 2.383, 5.667], [9.385, 9.998, 7.511], [8.171, 4.303, 7.489], [5.798, 0.552, 6.506], [4.092, 2.064, 9.952], [9.48, 3.697, 8.237], [8.848, 3.365, 5.127], [9.883, 1.736, 11.892], [4.233, 8.568, 6.796], [8.107, 8.67, 10.472], [9.309, 3.158, 9.732], [7.244, 10.468, 6.126], [8.555, 5.945, 5.357], [9.135, 7.288, 6.076], [2.829, 3.304, 11.949], [5.303, 2.333, 8.886], [8.223, 7.359, 7.435], [0.26, 7.228, 6.254], [1.817, 6.752, 6.289], [8.934, 8.699, 5.274], [9.998, 0.23, 11.383], [2.356, -0.019, 25.511], [6.661, 3.444, 21.781], [4.95, 1.731, 24.426], [1.44, 6.971, 21.838], [10.198, 5.231, 24.403], [6.533, -0.059, 14.181], [3.834, 3.48, 24.131], [7.767, 5.218, 22.127], [9.079, 3.482, 24.118], [3.923, 1.733, 20.588], [6.321, 1.735, 25.9], [8.763, 8.725, 25.936], [7.615, -0.02, 25.522], [6.236, 8.79, 16.549], [4.951, 5.233, 24.423], [9.344, 1.896, 20.404], [10.196, 8.731, 24.402], [3.507, 1.729, 25.947], [10.584, 3.483, 20.362], [2.957, 6.99, 20.372], [7.278, 8.968, 18.998], [7.616, 3.481, 25.52], [11.565, 1.731, 25.878], [2.36, 3.478, 25.513], [4.32, 8.674, 18.392], [1.792, 3.848, 17.496], [2.471, 1.663, 22.02], [6.36, -0.013, 23.941], [6.361, 6.981, 23.939], [8.764, 5.231, 25.934], [3.506, 5.231, 25.94], [5.196, 8.696, 22.286], [9.08, 6.98, 24.115], [11.608, -0.016, 23.921], [5.222, 1.727, 22.311], [10.447, 1.73, 22.228], [11.608, 6.985, 23.923], [7.717, 1.493, 21.586], [3.814, 2.019, 18.423], [7.617, 6.978, 25.518], [9.267, 5.202, 20.629], [8.764, 1.732, 25.936], [2.359, 6.982, 25.511], [5.258, 5.384, 22.166], [4.949, 8.734, 24.422], [6.32, 8.734, 25.894], [7.744, 8.897, 21.654], [3.505, 8.732, 25.944], [3.88, 8.813, 20.637], [10.503, 5.224, 22.289], [6.469, -0.046, 21.88], [6.92, 1.03, 16.723], [11.566, 5.232, 25.877], [6.32, 5.233, 25.899], [5.189, 0.02, 20.359], [6.719, 6.983, 21.806], [11.324, 6.989, 16.249], [3.932, 5.163, 20.609], [2.77, 3.505, 20.314], [1.404, 3.466, 21.852], [10.197, 1.732, 24.403], [11.72, -0.03, 21.74], [3.832, -0.017, 24.128], [11.608, 3.479, 23.925], [10.151, -0.028, 20.282], [3.835, 6.985, 24.13], [6.358, 3.486, 23.94], [2.452, 8.798, 22.086], [11.564, 8.737, 25.876], [9.079, -0.02, 24.125], [10.442, 8.691, 22.173], [9.34, 8.503, 20.319], [5.981, 8.035, 18.344], [8.055, 3.554, 20.303], [4.386, 0.326, 15.907], [11.445, 1.062, 15.24], [9.489, 4.977, 18.46], [3.437, 3.59, 17.647], [0.79, 10.1, 12.175], [9.636, 3.66, 16.006], [8.109, 6.845, 20.288], [12.108, 2.36, 14.365], [5.512, 7.311, 20.123], [5.248, 3.438, 20.429], [9.788, 7.645, 16.604], [2.631, -0.056, 20.164], [2.528, 5.211, 22.115], [8.601, 6.466, 16.413], [9.801, 0.93, 14.867], [10.634, 6.907, 20.321], [9.502, 8.804, 15.405], [8.887, 3.655, 17.484], [9.214, 2.118, 18.322], [1.793, -0.414, 14.852], [6.042, -0.064, 15.796], [1.267, 8.055, 14.146], [2.81, -0.084, 17.636], [4.109, 4.994, 18.475], [4.089, 3.556, 16.108], [11.679, 1.297, 16.937], [9.758, 8.398, 18.216], [6.329, 6.517, 17.764]]}, "run_times": ["melt and quench of 2 cells with the learned potential PET-MAD, 64 runs (174 atoms): 2,402 to 5,936 s each on 4 vCPUs (AMD EPYC, Intel Xeon).", "r²SCAN relaxation, 128 runs (174 atoms): 200 to 1,229 s each on 16 vCPUs (AMD EPYC, Intel Xeon).", "HSE06 single point, 3 runs (174 atoms): 1,116 to 1,695 s each on 16 vCPUs (Intel Xeon)."]}